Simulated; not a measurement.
{"formula": "CuAl2Se3S", "space_group": "P1", "property": "relaxed structure and formation energy", "method": {"name": "r²SCAN", "program": "dft", "known_error": "On compounds other than oxides and halides in our tests, it missed measured formation enthalpies by 0.06 eV per atom and volumes by 1.6% on average. Its competing phases and elements may have used any of our builds. Put on one zero, their energies agreed within 0.13 meV per atom in nine of ten, but about one magnetic run in fifty ended in another state."}, "notes": ["A learned potential took the relaxation's first steps, and DFT finished it. No distortion of lower symmetry was looked for, except any that an order of spins or orbitals brings, so the crystal may be unstable against one.", "The hull is built from a list of measured and predicted phases of these elements, in the same method. Most of those were relaxed by a learned potential and then loosely by DFT, which in a few left the potential's cell as it was.", "In our tests the cohesive energies of 22 transition metals missed by 0.4 eV per atom on average, and a compound carries its elements' errors in proportion.", "The states at the Fermi level are averaged over about 0.1 eV.", "A label such as Al1 counts that element's sites, in the structure's order.", "The formation energy is relative to fcc Cu, fcc Al, trigonal Se and orthorhombic S₈.", "Our list of phases has no other structure of this formula, so none was compared.", "r²SCAN can give a metal moments that are too large, or that the real one lacks, and can choose the wrong order."], "structure": {"cell": {"a": 5.53, "b": 5.585, "c": 6.457, "alpha": 64.5, "beta": 65.75, "gamma": 89.42}, "sites": [["Cu", "1a", 0, 0, 0], ["Al", "1a", 0.5198, 0.491, 0.9896], ["Al", "1a", 0.7601, 0.2415, 0.482], ["Se", "1a", 0.1389, 0.618, 0.2465], ["Se", "1a", 0.3851, 0.378, 0.7296], ["Se", "1a", 0.9004, 0.8618, 0.7318], ["S", "1a", 0.6372, 0.1297, 0.2368]], "relaxed_in": "r²SCAN", "before_relaxation": {"source": "a calculated one from the Open Quantum Materials Database", "space_group": "P1", "cell": {"a": 5.514, "b": 5.55, "c": 6.52, "alpha": 65.3, "beta": 66, "gamma": 89.32}, "sites": [["Cu", "1a", 0, 0, 0], ["Al", "1a", 0.5157, 0.4895, 0.9965], ["Al", "1a", 0.758, 0.2422, 0.485], ["Se", "1a", 0.1354, 0.6195, 0.2575], ["Se", "1a", 0.3776, 0.3816, 0.7317], ["Se", "1a", 0.9, 0.8594, 0.7324], ["S", "1a", 0.6346, 0.1258, 0.2409]]}}, "values": {"formation_energy_eV_per_atom": -0.783, "energy_above_hull_meV_per_atom": 70, "cohesive_energy_eV_per_atom": 3.87, "band_gap_eV": 0.0, "states_at_fermi_level_per_eV_per_atom": 0.3, "unenhanced_sommerfeld_coefficient_mJ_per_K2_per_mol_of_atoms": 0.7, "density_g_per_cm3": 3.99, "volume_Å3_per_atom": 22.96, "magnetic_order": "ferromagnetic", "kind_of_order_is_decided_in_this_method": true, "net_moment_μB_per_formula_unit": 1.0, "dimensions_of_bonding": 3, "is_polar": true, "nearest_neighbours_Å": {"Al–S": 2.26, "Cu–S": 2.3, "Cu–Se": 2.39}, "neighbours": {"Cu": "1 S at 2.30 Å and 3 Se (1 at 2.39, 1 at 2.42 and 1 at 2.43 Å) [CuSSe₃ tetrahedron, angles 104 to 115°]", "Al1 and Al2": "1 S at 2.26 Å and 3 Se at 2.39 to 2.42 Å [AlSSe₃ tetrahedron, angles 106 to 115°]", "Se1, Se2 and Se3": "1 Cu at 2.39 to 2.43 Å and 2 Al at 2.39 to 2.42 Å", "S": "2 Al at 2.26 Å and 1 Cu at 2.30 Å"}, "shortest_distances_of_other_pairs_Å": {"Al–Al": 3.67, "Cu–Al": 3.67}, "lowest_mixture_of_other_formulas": [{"formula": "CuAl5Se8", "space_group": "C2", "share_of_atoms": 0.5, "formation_energy_eV_per_atom": -0.935, "structure_is_by_analogy": true}, {"formula": "CuAlS2", "space_group": "I-42d", "share_of_atoms": 0.286, "formation_energy_eV_per_atom": -0.971, "structure_is_from": "the Materials Project"}, {"formula": "CuAlSe2", "space_group": "I-42d", "share_of_atoms": 0.143, "formation_energy_eV_per_atom": -0.753, "structure_is_from": "the Materials Project"}, {"formula": "Se", "share_of_atoms": 0.071}], "energy_above_that_mixture_meV_per_atom": 70}, "notes_on_the_results": {"notes": ["Through its 3 Se and 1 S, Cu shares corners with 8 Al. Through its 3 Se and 1 S, each Al shares corners with 4 Cu and 4 Al (Al–S/Se–Al 107 to 109°).", "It has no gap, as the valence and conduction bands overlap, by at least 0.33 eV."]}, "run_times": {"relaxation_and_ground_state": ["The learned potential PET-MAD, first guess at the structure, which DFT may not use (7 atoms): 19 s on 4 vCPUs (AMD EPYC).", "r²SCAN single point, 2 runs (7 atoms): 21 s (72 k-points, spin-polarised) and 24 s (252 k-points, light settings) on 4 vCPUs (AMD EPYC).", "r²SCAN single point, 18 runs (spin-polarised): from 12 s (7 atoms, 240 k-points, light settings) to 48 s (14 atoms, 320 k-points) on 16 vCPUs (AMD EPYC), summing to 6.8 min.", "r²SCAN relaxation, 2 runs (spin-polarised): 59 s (7 atoms, 294 k-points, 7 steps) and 72 s (14 atoms, 320 k-points, 5 steps) on 16 vCPUs (AMD EPYC).", "r²SCAN single point with band energies, 3 runs (7 atoms, 640 k-points, spin-polarised): from 40 s (bands at 14 k-points) to 63 s (bands at 15 k-points) on 16 vCPUs, summing to 2.7 min.", "Together these used 3.2 vCPU-hours."]}}